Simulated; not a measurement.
{"formula": "SrPd2Sb", "space_group": "Pnma", "property": "electric field gradients and quadrupole couplings", "method": {"name": "r²SCAN", "program": "our DFT code", "known_error": "In our tests on 74 crystals, 83 quadrupole couplings of various elements lay typically 10% from the measured ones, and within 25% four times in five, though small ones can be far off."}, "notes": ["The gradients are for atoms at rest. Vzz is the tensor's principal value of largest size. A coupling is the size of eQVzz/h, for the isotope's tabulated quadrupole moment Q (Stone, IAEA, INDC(NDS)-0833, 2021).", "Spin–orbit coupling is left out, which can move the gradients at and beside Sb. In our tests it moved some heavy elements' by next to nothing, and Bi's in Bi₂Se₃ by over half.", "The gradient at Pd is what is left of large parts that cancel. In our repeats of gradients over 0.3 × 10²¹ V/m² that passed our other checks, our DFT code's and VASP's sizes differed by over a quarter at 3 of 36 sites of Pd and 12 of 55 of Pt."], "caution": "Some of these results are doubtful; see the notes after them.", "values": {"sites": {"Sr": {"Vzz_1e21_V_per_m2": 1.97, "asymmetry": 0.27, "isotope": "87Sr", "quadrupole_coupling_size_MHz": 14.5, "highest_NQR_line_MHz": 2.41}, "Pd": {"Vzz_1e21_V_per_m2": 7.36, "asymmetry": 0.86, "isotope": "105Pd", "quadrupole_coupling_size_MHz": 118, "highest_NQR_line_MHz": 31.8}, "Sb": {"Vzz_1e21_V_per_m2": 14.7, "asymmetry": 0.4, "Vzz_axis": "along a", "isotope": "121Sb", "quadrupole_coupling_size_MHz": 193, "highest_NQR_line_MHz": 56.2}}}, "structure": {"cell": {"a": 7.846, "b": 7.137, "c": 6.443}, "sites": [["Sr", "4c", 0.0189, 0.25, 0.1588], ["Pd", "8d", 0.1681, 0.0532, 0.5758], ["Sb", "4c", 0.3669, 0.25, 0.838]], "relaxed_in": "r²SCAN", "starting_structure": "a calculated one from the Alexandria database"}, "ground_state": {"method": "r²SCAN", "program": "our DFT code", "energy_above_hull_meV_per_atom": 13, "magnetic_order": "none"}, "notes_on_the_results": {"notes": ["By Löwdin's projections, Sb's p orbital along the axis of Vzz holds 1.11 electrons, and the two across it 1.24 each on average. These counts move charge from anions to cations, so they compare only between sites with like neighbours, and to about 0.03 electron. In our tests an imbalance of under 0.2 electron followed the gradient poorly.", "At Sr and Pd, a coarser mesh of k-points may change the gradient by up to a quarter, or by 0.04 × 10²¹ V/m² where it is small.", "Where the asymmetry is near 1, Vzz's sign and axis say little.", "The remaining notes are on the crystal's structure and ground state.", "The crystal lies 13 meV per atom above another structure of this formula, one built by analogy with a form of SrPd₂Ge, in space group Pna2_1."]}, "run_times": {"this_property": ["Our DFT code, r²SCAN single point with electric field gradients, 2 runs (16 atoms): 14 s (240 k-points) and 26 s (504 k-points) on 16 vCPUs (AMD EPYC).", "Our DFT code, r²SCAN single point (16 atoms, 240 k-points): 24 s on 16 vCPUs (AMD EPYC).", "Together these used 17 vCPU-minutes."]}}